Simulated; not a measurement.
{"formula": "Ag2BeSiS4", "space_group": "I-4", "property": "Raman spectrum", "method": {"name": "harmonic modes at Γ, from force constants, Born charges and Raman tensors by perturbation theory in r²SCAN, with Placzek's formula for a powder's areas at 532 nm and 300 K, off resonance", "program": "The DFT code, with our own scripts for the modes, their symmetries and their areas", "known_error": "In our tests on 40 insulators, half of 110 measured Raman lines were met within 1.4%, and nine in ten within 7%; the line of largest area was the one that is measured strongest in 8 of 10 crystals (whose spectra we took from memory), and no efficiency was set against a measured one."}, "notes": ["Strongest means of largest area. Widths aren't calculated, and a narrow line may stand taller.", "Only a few kinds of bond are examined in naming a mode's motion, so it may also stretch others.", "The remaining notes are on the crystal's structure and ground state.", "r²SCAN puts Cu's and Ag's filled d levels too high, so such a compound's gap is typically 0.6 to 1.1 eV too narrow, and can close."], "caution": "Some of these results are doubtful; see the notes after them.", "structure": {"cell": {"a": 5.63, "c": 9.646}, "sites": [["Ag", "2a", 0, 0, 0], ["Ag", "2c", 0, 0.5, 0.25], ["Be", "2b", 0, 0, 0.5], ["Si", "2d", 0, 0.5, 0.75], ["S", "8g", 0.1858, 0.25, 0.6232]], "relaxed_in": "r²SCAN", "starting_structure": "a calculated one from the Alexandria database"}, "values": {"lines_allowed_by_symmetry": 15, "strongest_line_cm-1": 399, "strongest_line_percent_of_area": 37, "strongest_line_efficiency_1e-9_per_cm_per_sr": 690, "total_efficiency_1e-9_per_cm_per_sr": 1900, "lines": [{"frequency_cm-1": 39, "symmetry": "E", "area_percent_of_strongest": null, "kinetic_energy_and_motion": "Ag 84%"}, {"frequency_cm-1": 57, "symmetry": "B", "area_percent_of_strongest": "<1", "kinetic_energy_and_motion": "Ag 98%"}, {"frequency_cm-1": 86, "symmetry": "B", "area_percent_of_strongest": 29, "kinetic_energy_and_motion": "Ag 41%, S 38%, Si 15%"}, {"frequency_cm-1": 127, "symmetry": "E", "area_percent_of_strongest": 20, "kinetic_energy_and_motion": "Ag 42%, S 40%"}, {"frequency_cm-1": 218, "symmetry": "E", "area_percent_of_strongest": 4, "kinetic_energy_and_motion": "S 85%"}, {"frequency_cm-1": 250, "symmetry": "A", "area_percent_of_strongest": 5, "kinetic_energy_and_motion": "S 100%"}, {"frequency_cm-1": 251, "symmetry": "B", "area_percent_of_strongest": 22, "kinetic_energy_and_motion": "S 83%"}, {"frequency_cm-1": 265, "symmetry": "E", "area_percent_of_strongest": 51, "kinetic_energy_and_motion": "S 70%, Si 18%"}, {"frequency_cm-1": 287, "symmetry": "A", "area_percent_of_strongest": 20, "kinetic_energy_and_motion": "S 100%"}, {"frequency_cm-1": 289, "symmetry": "B", "area_percent_of_strongest": 15, "kinetic_energy_and_motion": "S 88%"}, {"frequency_cm-1": 399, "symmetry": "A", "area_percent_of_strongest": 100, "kinetic_energy_and_motion": "S 100%"}, {"frequency_cm-1": 473, "symmetry": "B", "area_percent_of_strongest": "<1", "kinetic_energy_and_motion": "Be 59%, S 34%; stretches Be–S"}, {"frequency_cm-1": 487, "symmetry": "E", "area_percent_of_strongest": 4, "kinetic_energy_and_motion": "S 40%, Si 34%, Be 26%; stretches Si–S and Be–S"}, {"frequency_cm-1": 496, "symmetry": "B", "area_percent_of_strongest": 2, "kinetic_energy_and_motion": "Si 54%, Be 24%, S 22%; stretches Si–S"}, {"frequency_cm-1": 522, "symmetry": "E", "area_percent_of_strongest": "<1", "kinetic_energy_and_motion": "Be 57%, Si 27%, S 16%; stretches Be–S"}], "optical_modes_by_where_symmetry_allows_them": {"Raman": "3A", "Raman and infrared": "6B + 6E"}, "mean_electronic_permittivity": 5.86}, "ground_state": {"method": "r²SCAN", "program": "dft", "energy_above_hull_meV_per_atom": 0, "magnetic_order": "none"}, "notes_on_the_results": {"notes": ["Its lines under 50 cm⁻¹ aren't counted among the strongest, in the shares or in the efficiencies. They lie close to the laser's own line, and their areas go nearly as the inverse square of an unsure frequency. As calculated, and in percent of the strongest line above 50 cm⁻¹, the area is 13 at 39 cm⁻¹.", "In the vibration at 399 cm⁻¹, with the largest move of an atom taken as 0.1 Å, the first-order changes of length include +0.07 Å for Be–S (2.12 Å long), −0.10 Å for Si–S (2.14 Å long) and +0.01 to +0.03 Å for Ag–S (2.55 to 2.57 Å long).", "For the three strongest lines above 50 cm⁻¹, the sites with at least 15% of the kinetic energy are: S (100%) in the A line at 399 cm⁻¹; S (70%) and Si (18%) in the E line at 265 cm⁻¹; S (38%), Ag2 (21%), Ag1 (20%) and Si (15%) in the B line at 86 cm⁻¹. An element's sites are numbered in the structure's order.", "With a least direct gap of only 2.85 eV in r²SCAN, the Raman strengths are rough, and in our test a gap of 1.2 eV gave ZnO the wrong strongest line. They grow fast as a gap narrows, so any error in the gap shows in them, and a laser of 2.33 eV that is near the real gap, or above it, gives other strengths, by resonance.", "Polar modes are given at their transverse frequencies, with only the Raman area that is scattered within about 15 cm⁻¹ of those. Their longitudinal and oblique waves scatter at other frequencies, up to 569 cm⁻¹, and are left out of the lines, the total and the shares.", "A separate calculation of its harmonic spectrum, by frozen waves, found no imaginary mode at its own wavevectors."]}, "run_times": {"this_property": ["r²SCAN DFPT Γ-point phonons, permittivity and Born charges with their ground state (8 atoms, 5×5×5 k-mesh, further k-points of its own for the field's response): 87 s on 4 vCPUs (Intel Xeon Platinum 8488C).", "r²SCAN DFPT Raman tensors and χ⁽²⁾ with their ground state (8 atoms, 4×4×4 k-mesh, 6×6×6 k-mesh for the density and further k-points of its own for the field's response): 39 s on 16 vCPUs (AMD EPYC).", "Together these used 16 vCPU-minutes."]}}